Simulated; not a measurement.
{"formula": "BaNi2In", "space_group": "P6_3/mmc", "property": "orbital make-up of the electronic states", "method": {"name": "r²SCAN, with Löwdin's projections of the states", "program": "our DFT code", "known_error": "In our tests on 61 crystals, our DFT code and VASP agreed within 0.05 eV on a centre and 1 point on a share nine times in ten, but another choice of orbitals often changes a share by 10 to 60% of itself, and typically moves a centre by 0.1 eV, or by 0.3 for an early metal's d and 0.7 for a metal's p."}, "notes": ["Our DFT code projects the states on free atoms' orbitals, made orthogonal by Löwdin's method, and our own script averages over energy, so counts and shares are approximate.", "A shell's centre is the mean energy of the middle 80% of its filled states, over all its element's atoms, and its marks are the means around their 10% and 90% points. Its count includes its share of the bonds, so a formally empty shell has one too.", "Energies are from the Fermi level, and states are counted down to −12 eV, or −17 for Ba 5p, In 5s and In 5p. A shell may have gaps between its marks, so its centre is a mean and needn't be a level. Weight in a distant band can pull a mark far out, and the centre too.", "Densities of states are of both spins, and are converged to about 5%, except beside narrow peaks and in dips. Those at the Fermi level are averaged over about 0.1 eV, so beside a steep edge they take in its tail.", "The rest of the states lies in shells that aren't named, such as most elements' outer s, or in no orbital, as between the atoms. Most metals' empty p shells aren't projected on, so their neighbours' counts and shares take in part of that weight.", "The empty d shell of Ba is projected on for the shares, and not for the counts.", "The d shell of Ba is wide enough to take in part of the neighbours' states, so its weight at the Fermi level can be too high.", "These states are calculated without spin–orbit coupling, which would split Ba 5p and In 5p."], "values": {"filled_shells": {"Ba 5p": {"electrons_per_atom": 6.0, "centre_eV": -13.91, "lower_mark_eV": -14.1, "upper_mark_eV": -13.7}, "Ni 3d": {"electrons_per_atom": 9.0, "centre_eV": -1.5, "lower_mark_eV": -2.5, "upper_mark_eV": -0.6}, "In 5s": {"electrons_per_atom": 1.4, "centre_eV": -6.13, "lower_mark_eV": -7.4, "upper_mark_eV": -2.8}, "In 5p": {"electrons_per_atom": 2.8, "centre_eV": -2.47, "lower_mark_eV": -5.2, "upper_mark_eV": -0.5}}, "states_at_the_fermi_level_per_eV_per_atom": 0.69, "mean_states_per_eV_per_atom_in_ranges_from_the_fermi_level": {"−1.5 to 0 eV": 1.69, "−0.3 to 0 eV": 0.66, "0 to 0.3 eV": 0.56, "0 to 1.5 eV": 0.68}, "shares_at_the_fermi_level_percent": {"Ni 3d": 53, "In 5p": 21, "Ba 5d": 14, "In 5s": 1, "the rest": 11}, "states_at_the_fermi_level_per_eV_per_atom_of_its_element": {"Ba 5d": 0.38, "Ni 3d": 0.73, "In 5s": 0.034, "In 5p": 0.58}}, "structure": {"cell": {"a": 4.432, "c": 10.976}, "sites": [["Ba", "2c", "1/3", "2/3", 0.25], ["Ni", "4f", "1/3", "2/3", 0.5216], ["In", "2a", 0, 0, 0]], "relaxed_in": "r²SCAN", "starting_structure": "a calculated one from the Alexandria database"}, "ground_state": {"method": "r²SCAN", "program": "our DFT code", "energy_above_hull_meV_per_atom": 104, "magnetic_order": "none"}, "notes_on_the_results": {"notes": ["Within 1.5 eV of the Fermi level the density of states, per eV and atom and averaged over about 0.1 eV, is highest (3.08) at the lower end of that range. Within 1.5 eV of the Fermi level it is lowest (0.49) at +0.85 eV."]}, "run_times": {"this_property": ["Our DFT code, r²SCAN single point with density of states, 2 runs (8 atoms, 324 k-points, 1,734-point k-mesh for the density of states): 40 to 49 s each on 4 vCPUs.", "Of these, the runs added for the analysis of the shells (methods run: r²SCAN) used 3.3 vCPU-minutes.", "Of these, the runs added for the analysis of the Fermi level (methods run: r²SCAN) used 2.7 vCPU-minutes.", "A calculation may also rest on runs that weren't added for it."]}}